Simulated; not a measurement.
{"formula": "CaNiPdO4", "space_group": "Imma", "property": "band gap and magnetic moments under pressure", "method": {"name": "r²SCAN+U (U = 2.4 eV on Ni), from cells of slightly less and more volume with the shape and atoms relaxed, at 0 K", "program": "dft", "known_error": "In our tests of r²SCAN on nine mostly stiff crystals without moments, the gap's dE/d ln V was on average 1.0 eV from the measured one and its dE/dP 7 meV per GPa, though a soft crystal's error per GPa can be many times that, and those tests say nothing of a magnet's slopes."}, "notes": ["The remaining notes are on the crystal's structure and ground state.", "In our tests on oxides of divalent Mn or Ni, the gap in r²SCAN with a U was mostly too narrow, by up to 1.8 eV.", "r²SCAN+U can choose the wrong magnetic order, or give one to a crystal that really has none."], "caution": "Some of these results are doubtful; see the notes after them.", "values": {"gap_slope_with_pressure_meV_per_GPa": -4.9, "gap_slope_with_log_volume_eV": 0.67, "least_direct_gap_slope_with_log_volume_eV": 0.95, "log_moment_slope_with_log_volume": 0.0, "hydrostatic_bulk_modulus_GPa": 138}, "structure": {"cell": {"a": 6.092, "b": 6.129, "c": 9.197}, "sites": [["Ca", "4e", 0, 0.25, 0.6368], ["Ni", "4c", 0.25, 0.25, 0.25], ["Pd", "4a", 0, 0, 0], ["O", "8h", 0, 0.0265, 0.2183], ["O", "8i", 0.2149, 0.25, 0.0161]], "relaxed_in": "r²SCAN+U (U = 2.4 eV on Ni)", "starting_structure": "a calculated one from the Alexandria database"}, "ground_state": {"method": "r²SCAN+U", "program": "dft", "energy_above_hull_meV_per_atom": 66, "band_gap_eV": 0.73, "magnetic_order": "antiferromagnetic"}, "notes_on_the_results": {"notes": ["With 2% less and more volume (steps of 0.02 in ln V), and the shape and atoms relaxed, in the same magnetic order, the pressure changes by +2.80 and −2.71 GPa, which is a bulk modulus of 138 GPa. Each 1% of volume changes a by 0.64%, b by 0.44% and c by −0.08%.", "The r²SCAN+U gap changes by −13 meV when squeezed and by +14 meV when stretched, so dE/d ln V is 0.67 eV and dE/dP is −4.9 meV per GPa.", "The least direct gap changes by −18 meV when squeezed and by +20 meV when stretched, so its dE/d ln V is 0.95 eV and its dE/dP is −6.9 meV per GPa.", "The integral of the spin density's size, which is 0.30 μB per atom, changes by 0.00% when squeezed and by +0.01% when stretched, so d ln m/d ln V is 0.00.", "In this method a strain lowers the structure's energy, so it is mechanically unstable, and these results are for it with its symmetry kept.", "A slope of under 1 eV in the volume is within the method's error, so even its sign is unsure."]}, "run_times": {"this_property": ["r²SCAN+U relaxation in a fixed cell, 8 runs (28 atoms, 120 k-points, spin-polarised): from 39 s (2 steps) to 95 s (4 steps) on 16 vCPUs (AMD EPYC), summing to 8.3 min.", "r²SCAN+U single point with band energies, 3 runs (28 atoms, 120 k-points, spin-polarised): from 35 s (bands at 47 k-points) to 51 s (bands at 48 k-points) on 16 vCPUs (AMD EPYC), summing to 2.1 min.", "Together these used 2.8 vCPU-hours."]}}